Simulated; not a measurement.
{"formula": "K2LiGeBr5", "space_group": "Cmc2_1", "property": "spin–orbit splittings at the band edges", "method": {"name": "r²SCAN with spin–orbit coupling", "program": "dft", "known_error": "In our tests on 11 semiconductors with no atom heavier than tellurium, r²SCAN's split-off energies were typically 5% under the measured ones (in Carrier and Wei, arXiv:cond-mat/0403409), while its gaps are usually too narrow, and its spin splittings have had only one test against measurement (Sakano et al., arXiv:1205.3005)."}, "notes": ["The bands, and so the gap, were made self-consistent with spin–orbit coupling, with no atom moved.", "Coordinates of k are in the reciprocal axes of the conventional cell.", "The remaining notes are on the crystal's structure and ground state.", "The gap of a halide in r²SCAN+rVV10 is typically 25 to 35% too narrow, by our tests."], "caution": "The crystal's structure or ground state is in some doubt; see the notes after the results.", "values": {"r²SCAN_gap_without_the_coupling_eV": 2.69, "r²SCAN_gap_with_the_coupling_eV": 2.66, "valence_top_at": "near k = (0.28, 0.99, 0)", "conduction_bottom_at": "zone-boundary point k = (0, 1, 0)", "valence_spin_splitting_meV": 0, "conduction_spin_splitting_meV": 0, "conduction_spin_splitting_coefficient_α_eV_Å": "under 0.05"}, "structure": {"cell": {"a": 4.243, "b": 18.695, "c": 13.327}, "sites": [["K", "4a", 0, 0.1027, 0], ["K", "4a", 0, 0.1266, 0.3749], ["Li", "4a", 0, 0.4408, 0.2334], ["Ge", "4a", 0, 0.2126, 0.6607], ["Br", "4a", 0, 0.0553, 0.6349], ["Br", "4a", 0, 0.2794, 0.0188], ["Br", "4a", 0, 0.3056, 0.3037], ["Br", "4a", 0, 0.3533, 0.6815], ["Br", "4a", 0, 0.5004, 0.3954]], "relaxed_in": "r²SCAN+rVV10", "starting_structure": "a calculated one from the Alexandria database"}, "ground_state": {"method": "r²SCAN+rVV10", "program": "dft", "energy_above_hull_meV_per_atom": 20, "magnetic_order": "none"}, "notes_on_the_results": {"notes": ["Without the coupling, neither edge is a threefold level that lies clear of the other bands, so no split-off energy is given.", "Spins at the valence edge: the band's two branches lie within 1 meV of each other. The edge is a valley away from the k-points at which time reversal makes them meet, so it has no linear coefficient.", "Spins at the conduction edge: the band's two branches lie within 1 meV of each other. Near the zone-boundary point k = (0, 1, 0) they have no splitting that is linear in k, or one with a coefficient under 0.05 eV Å. The fit gives about 0.006, which is too small to be resolved here.", "The remaining notes are on the crystal's structure and ground state.", "The crystal's relaxation moved far from the starting structure."]}, "run_times": {"this_property": ["r²SCAN single point, 2 runs (18 atoms): 18 s (20 k-points) and 53 s (80 k-points) on 4 vCPUs (Intel Xeon).", "r²SCAN single point with band energies, 2 runs (18 atoms, 20 k-points): 11 s (bands at 49 k-points) and 17 s (bands at 21 k-points) on 16 vCPUs (Intel Xeon).", "r²SCAN single point with band energies (18 atoms, 20 k-points, bands at 17 k-points): 35 s on 4 vCPUs (Intel Xeon).", "r²SCAN+SOC single point with band energies (18 atoms, 20 k-points, with a search for the band edges over many further k-points): 52 s on 16 vCPUs (AMD EPYC).", "Together these used 28 vCPU-minutes."]}}